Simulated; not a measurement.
{"formula": "HfFeCo", "space_group": "Imma", "property": "electric field gradients and quadrupole couplings", "method": {"name": "r²SCAN", "program": "dft", "known_error": "In our tests on 74 crystals, none a known magnet or with a U, 83 quadrupole couplings lay typically 10% from the measured ones, but small ones can be far off, and in four salts with nearly degenerate d orbitals Fe's Mössbauer splittings were mostly 1.6 to 3 times too large."}, "notes": ["The gradients are for atoms at rest. Vzz is the tensor's principal value of largest size. A coupling is the size of eQVzz/h, for the isotope's tabulated quadrupole moment Q (Stone, IAEA, INDC(NDS)-0833, 2021).", "Spin–orbit coupling is left out, which can move the gradients at and beside Hf. In our tests it moved some heavy elements' by next to nothing, and Bi's in Bi₂Se₃ by over half.", "The gradients are those of the magnetic state, whose order, uneven filling of the orbitals or slight distortion can give a site a gradient or an asymmetry that the structure's symmetry forbids. Where it makes a site's atoms differ, the largest is given. An NQR line leaves out the hyperfine field of that order, which would split it.", "The remaining notes are on the crystal's structure and ground state.", "r²SCAN puts the magnetic metals Cr, Fe and Co too low in energy beside many of their compounds, so one that has been made can seem unstable, most of all where that element is among its competing phases.", "r²SCAN can give a metal moments that are too large, or that the real one lacks, and can choose the wrong order."], "caution": "Some of these results are doubtful; see the notes after them.", "values": {"sites": {"Hf": {"Vzz_1e21_V_per_m2": 4.06, "asymmetry": 0.31, "isotope": "177Hf", "quadrupole_coupling_size_MHz": 331, "highest_NQR_line_MHz": 70.2}, "Fe": {"Vzz_1e21_V_per_m2": -3.53, "asymmetry": 0.08}, "Co": {"Vzz_1e21_V_per_m2": -3.51, "asymmetry": 0.14, "Vzz_axis": "at 44° to its shortest bond (to Fe)", "isotope": "59Co", "quadrupole_coupling_size_MHz": 35.7, "highest_NQR_line_MHz": 7.63}}}, "structure": {"cell": {"a": 4.874, "b": 5.059, "c": 6.848}, "sites": [["Hf", "4e", 0, 0.25, 0.6231], ["Fe", "4c", 0.25, 0.25, 0.25], ["Co", "4a", 0, 0, 0]], "relaxed_in": "r²SCAN", "starting_structure": "a calculated one from the Alexandria database"}, "ground_state": {"method": "r²SCAN", "program": "dft", "energy_above_hull_meV_per_atom": 49, "magnetic_order": "ferromagnetic"}, "notes_on_the_results": {"notes": ["Among the atoms of Co, Vzz lies along 2 different directions.", "By Löwdin's projections, Co's d orbitals hold 7.80 electrons, and dxy + dx²−y² − (dxz + dyz)/2 − dz² is 0.00, with z along the axis of Vzz. These counts move charge from anions to cations, so they compare only between sites with like neighbours, and to about 0.03 electron. A positive imbalance makes Vzz more positive, but uneven p orbitals, which aren't counted, often outweigh it.", "At Hf and Fe, a coarser mesh of k-points may change the gradient by up to a quarter, or by 0.04 × 10²¹ V/m² where it is small."]}, "run_times": {"this_property": ["r²SCAN single point with electric field gradients, 2 runs (6 atoms, spin-polarised): 63 s (13×13×13 k-mesh) and 86 s (17×17×17 k-mesh) on 16 vCPUs (AMD EPYC).", "r²SCAN single point (6 atoms, 10×10×10 k-mesh, spin-polarised): 1.7 min on 4 vCPUs (AMD EPYC).", "Together these used 47 vCPU-minutes."]}}